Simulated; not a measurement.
{"formula": "Ta2WMo", "space_group": "P4/mmm", "property": "electric field gradients and quadrupole couplings", "method": {"name": "r²SCAN", "program": "dft", "known_error": "In our tests on 74 crystals, 83 quadrupole couplings of various elements lay typically 10% from the measured ones, and within 25% four times in five, though small ones can be far off."}, "notes": ["The gradients are for atoms at rest. Vzz is the tensor's principal value of largest size. A coupling is the size of eQVzz/h, for the isotope's tabulated quadrupole moment Q (Stone, IAEA, INDC(NDS)-0833, 2021).", "Spin–orbit coupling is left out, which can move the gradients at and beside Ta and W. In our tests it moved some heavy elements' by next to nothing, and Bi's in Bi₂Se₃ by over half."], "caution": "Some of these results are doubtful; see the notes after them.", "structure": {"cell": {"a": 3.219, "c": 6.448}, "sites": [["Ta", "2g", 0, 0, 0.2513], ["W", "1c", 0.5, 0.5, 0], ["Mo", "1d", 0.5, 0.5, 0.5]], "relaxed_in": "r²SCAN", "starting_structure": "a calculated one from the Alexandria database"}, "values": {"sites": {"Ta": {"Vzz_1e21_V_per_m2": 0.09, "asymmetry": 0.0, "isotope": "181Ta", "quadrupole_coupling_size_MHz": 7.03, "highest_NQR_line_MHz": 1.51}, "W": {"Vzz_1e21_V_per_m2": null}, "Mo": {"Vzz_1e21_V_per_m2": -0.24, "asymmetry": 0.0, "Vzz_axis": "along c", "isotope": "95Mo", "quadrupole_coupling_size_MHz": 0.126, "highest_NQR_line_MHz": 0.038}}}, "ground_state": {"method": "r²SCAN", "program": "dft", "energy_above_hull_meV_per_atom": 8, "magnetic_order": "none"}, "notes_on_the_results": {"notes": ["In 10²¹ V/m², Vzz comes out as +0.16 (asymmetry 0.00) at W. That isn't given as a value, since it changes much with the k-points.", "At Mo, a coarser mesh of k-points changes the gradient by 24%.", "By Löwdin's projections, Mo's d orbitals hold 5.42 electrons, and dxy + dx²−y² − (dxz + dyz)/2 − dz² is +0.02, with z along the axis of Vzz. These counts move charge from anions to cations, so they compare only between sites with like neighbours, and to about 0.03 electron. A positive imbalance makes Vzz more positive, but uneven p orbitals, which aren't counted, often outweigh it.", "At Ta, a coarser mesh of k-points may change the gradient by up to a quarter, or by 0.04 × 10²¹ V/m² where it is small."]}, "run_times": {"this_property": ["r²SCAN single point with electric field gradients (4 atoms, 15,000 k-points): 14 s on 16 vCPUs (AMD EPYC).", "r²SCAN single point with electric field gradients (4 atoms, 5,776 k-points): 21 s on 4 vCPUs (AMD EPYC).", "r²SCAN single point (4 atoms, 3,150 k-points): 14 s on 4 vCPUs (AMD EPYC).", "Together these used 6.1 vCPU-minutes."]}}